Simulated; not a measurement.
{"material": "amorphous SiO₂/largely crystalline HfO₂ with an oxide layer of In, at 10.9×10¹⁴ cations/cm²", "family": "thinner and thicker dipole layers between amorphous silica and largely crystalline hafnia", "design": {"dopant": "In", "codopant": null, "share": 50, "cations": 12}, "added_cations_1e14_per_cm2": {"In": 10.88}, "method": "Learned potentials made this structure. NEP89 quenched the two films, and PET-MAD relaxed them, and then, with every mass set to 25 u, melted the middle of the stack at 5000 K, held it at 3200 K for 4.5 ps, cooled it to 1400 K in 9 ps and then to 100 K, and relaxed it. r²SCAN at 500 eV (PAW, Γ point, dipole correction) then relaxed it for up to 12 steps, towards 0.12 eV/Å. Atoms tagged 0 stayed where the potentials put them, and those tagged 2 moved as one body. The undoped stacks' and crystalline oxides' values were calculated beforehand in the DFT code, with the same PAW files. A threshold shift is the vacuum step of a blank, which is the same stack with a layer of HfO₂, less this stack's. The blank's layer has as many cations as this one. What HSE06 adds to the blank is taken from a blank with eight. No cell was tested for whether bonds still join the silica to the hafnia.", "check_against_measurements": "At this dose the method failed its check. With La, Al and Y, mean shifts from the blank were 0.37 V off, where predicting no shift gives 0.29, though the three came out in the measured order. From the stack with no layer, which wasn't the check's zero, they were 0.20 V off. The measured values were interpolated or scaled from other doses, and the other elements and quantities are unchecked at this one. No measured shift was compared for In.", "limits": "There is no silicon channel, gate metal or fixed charge, and the layer was put at the interface by hand. The potentials have no explicit long-range electrostatics. PET-MAD's energies favour large dipoles more than r²SCAN's do, so it probably exaggerates differences between layers. The slab's free faces can set its gap. The melt's height is fixed by an assumed volume for each oxide, which the added thickness mostly repeats.", "note": "This is one small glass. Its step scatters from glass to glass by 0.6 to 1.2 V, depending on the layer, so only the mean of many is a prediction. A state's shares are as the DFT code divides it among the atoms, and another division would give other shares.", "zero_of_the_shifts": "The blank only adds HfO₂ to HfO₂, which should shift nothing, yet its vacuum step lies 0.41 ± 0.05 V from that of the stack with no layer, for an unknown cause. So the zero of these shifts is unsure by about that much, and those from the blank were mostly more negative than the measured ones. This layer's mean shift is negative from the blank and positive from the stack with no layer, so the calculation doesn't show which way it moves a threshold.", "threshold_shift_of_all_cells_V": {"mean": -0.212, "standard_error": 0.07, "cells": 126, "mean_from_the_stack_with_no_layer": 0.197}, "r2SCAN": {"vacuum_step_hafnia_less_silica_eV": -0.623, "slab_gap_eV": 2.599, "highest_filled_state_shares": {"O": 0.95, "Si": 0.01, "Hf": 0.03, "In": 0.01}, "lowest_empty_state_shares": {"O": 0.58, "Si": 0.03, "Hf": 0.03, "In": 0.35}, "threshold_shift_V": -0.724, "largest_force_left_eV_per_angstrom": 0.047, "dopants": {"In": {"effective_coordination_number": 4.93, "oxygen_bond_angstrom": 2.135, "share_of_its_oxygens_on_Si": 0.34, "share_of_its_oxygens_on_Hf": 0.61}}, "Si_O_Si_bridges": 42, "oxygens_on_one_Si": 12, "O_O_bonds": 0}, "HSE06_on_that_structure": {"vacuum_step_hafnia_less_silica_eV": -0.714, "slab_gap_eV": 3.654}, "structure_from_the_learned_potentials": {"cell_angstrom": [10.5, 10.5, 30.0], "elements": "O Si Si Si O O O Si O O O O O O O Si O O Si Si O O Si O O Si O O Si O Si O Si O Si O O O Si O O O O O Si Si O O O Si O O O O Si O O Si O O O O O Si O Si O Si Si Si O O O O Hf O O O Hf Hf O Hf O Hf Hf O O Hf O O O O Hf O O O O Hf Hf O O O Hf O O Hf O O O O Hf O Hf Hf O O Hf Hf Hf O O O O O O O O O Hf O O Hf Hf Hf Hf O O O O Hf O O O O O O O In O O In In O O In O O O O O In O O In O In In In O In In O O In", "tags": "000101011001010100111011011100010111100000010000100101010111101011000101121212111112222212121112122222221121222112121211212212111121221211222111111111111111111111111111111111", "positions_angstrom": [[7.743, 0.365, 5.435], [9.655, 6.299, 8.054], [7.18, 1.645, 6.311], [8.985, 6.089, 11.012], [1.966, 5.513, 5.638], [2.428, 3.259, 9.559], [10.245, 7.582, 7.269], [2.172, 9.414, 10.155], [3.442, 8.688, 10.871], [6.762, 8.245, 5.241], [7.498, 1.3, 7.889], [7.905, 1.758, 14.898], [8.402, 5.485, 7.404], [8.861, 5.266, 16.053], [0.429, 5.288, 7.976], [10.368, 8.639, 11.858], [3.124, 0.401, 6.662], [3.268, 7.054, 7.4], [6.247, 8.032, 13.35], [2.682, 5.107, 12.857], [9.964, 4.806, 11.129], [9.973, 4.476, 5.684], [7.967, 2.276, 13.363], [5.097, 7.278, 12.301], [5.882, 6.712, 7.228], [9.6, 3.993, 16.864], [7.226, 10.189, 10.01], [7.593, 1.098, 12.296], [1.796, 0.036, 7.532], [5.55, 1.588, 6.111], [4.544, 6.226, 7.986], [9.399, 8.66, 15.697], [3.195, 3.532, 8.078], [9.218, 6.72, 9.528], [1.537, 1.891, 9.849], [0.826, 9.032, 13.107], [2.104, 0.542, 17.142], [1.057, 1.199, 8.426], [6.973, 10.341, 8.438], [4.412, 6.795, 5.102], [4.245, 4.676, 7.604], [9.366, 8.758, 5.25], [4.045, 2.17, 8.187], [2.833, 6.16, 11.568], [7.913, 9.271, 5.83], [8.308, 4.665, 6.006], [7.144, 5.593, 5.203], [2.264, 9.379, 8.577], [2.164, 0.506, 10.651], [2.872, 6.86, 5.822], [5.365, 10.351, 8.079], [4.587, 6.565, 9.619], [7.734, 9.245, 7.479], [0.854, 8.61, 10.57], [6.051, 6.814, 5.617], [0.366, 2.338, 10.863], [7.751, 3.126, 5.98], [7.774, 10.183, 11.541], [3.443, 10.103, 19.771], [7.038, 6.689, 13.877], [7.465, 5.659, 11.202], [1.903, 3.441, 7.066], [3.834, 8.475, 17.319], [0.908, 4.65, 6.543], [1.479, 4.0, 12.58], [3.987, 7.155, 11.043], [0.64, 10.018, 6.561], [0.274, 8.526, 6.07], [4.538, 0.976, 7.229], [0.054, 3.548, 11.923], [1.712, 7.989, 5.432], [9.571, 7.245, 12.026], [8.361, 3.2, 17.601], [2.212, 5.813, 23.077], [10.092, 2.51, 20.755], [10.185, 2.318, 22.87], [9.345, 9.854, 11.548], [2.213, 9.313, 23.08], [7.132, 0.433, 19.397], [10.256, 5.971, 20.679], [6.029, 3.98, 16.449], [1.951, 4.081, 19.122], [5.908, 8.888, 14.695], [3.678, 9.312, 24.477], [6.343, 0.569, 23.375], [7.458, 2.32, 23.078], [4.93, 5.818, 22.893], [6.343, 7.567, 23.376], [3.781, 4.502, 19.976], [4.973, 0.566, 24.85], [1.304, 0.796, 14.553], [7.788, 4.069, 24.894], [10.206, 9.107, 20.746], [9.043, 4.306, 20.498], [6.091, 3.979, 21.24], [7.455, 9.318, 23.081], [1.029, 9.145, 19.157], [3.678, 2.312, 24.477], [8.935, 2.317, 24.458], [10.227, 7.567, 24.825], [7.787, 0.57, 24.893], [10.184, 5.816, 22.87], [3.677, 5.812, 24.475], [4.93, 9.318, 22.894], [0.922, 7.616, 21.338], [2.46, 7.596, 18.64], [2.53, 7.562, 24.894], [2.832, 2.162, 20.039], [2.53, 4.062, 24.893], [4.974, 7.564, 24.851], [1.098, 0.562, 23.358], [8.341, 1.754, 20.262], [6.803, 2.127, 16.556], [1.098, 4.062, 23.356], [3.085, 3.131, 14.911], [2.53, 0.562, 24.898], [1.658, 2.208, 15.961], [8.935, 5.816, 24.458], [1.828, 0.615, 19.222], [3.045, 5.932, 17.541], [10.228, 4.064, 24.826], [0.947, 4.088, 21.168], [10.226, 0.567, 24.826], [4.974, 4.066, 24.852], [6.166, 7.556, 21.276], [4.931, 2.319, 22.895], [5.89, 0.528, 21.115], [6.531, 5.791, 19.331], [5.034, 5.798, 20.723], [0.176, 4.72, 17.803], [2.213, 2.311, 23.08], [4.808, 9.158, 20.754], [1.098, 7.563, 23.356], [8.934, 9.316, 24.458], [7.569, 7.604, 19.547], [7.457, 5.818, 23.079], [7.25, 0.284, 17.327], [1.256, 7.758, 16.669], [7.788, 7.567, 24.892], [6.343, 4.068, 23.376], [10.183, 9.317, 22.87], [2.682, 3.197, 17.463], [3.815, 7.404, 20.19], [6.068, 2.208, 18.785], [4.236, 0.773, 12.691], [7.03, 8.99, 12.327], [6.634, 3.275, 13.309], [6.136, 5.199, 12.647], [4.858, 6.025, 15.318], [9.395, 6.847, 18.957], [4.707, 2.439, 20.662], [9.871, 6.912, 16.975], [2.335, 5.913, 14.182], [10.366, 2.972, 15.886], [6.808, 5.926, 15.994], [1.424, 6.046, 19.501], [7.449, 7.469, 17.263], [2.93, 9.15, 14.785], [4.193, 4.358, 12.764], [6.115, 9.124, 19.251], [3.15, 7.182, 15.622], [0.573, 2.324, 19.028], [9.373, 2.993, 12.932], [4.636, 2.418, 13.725], [8.617, 9.55, 19.566], [3.985, 10.204, 16.292], [3.981, 4.426, 16.409], [7.465, 9.179, 16.077], [0.587, 0.536, 21.081], [0.777, 9.383, 15.314], [7.368, 3.794, 19.458], [8.842, 7.507, 21.166], [5.093, 1.333, 15.743], [2.507, 10.393, 13.068]]}, "structure_after_r2SCAN": {"cell_angstrom": [10.5, 10.5, 30.0], "elements": "O Si Si Si O O O Si O O O O O O O Si O O Si Si O O Si O O Si O O Si O Si O Si O Si O O O Si O O O O O Si Si O O O Si O O O O Si O O Si O O O O O Si O Si O Si Si Si O O O O Hf O O O Hf Hf O Hf O Hf Hf O O Hf O O O O Hf O O O O Hf Hf O O O Hf O O Hf O O O O Hf O Hf Hf O O Hf Hf Hf O O O O O O O O O Hf O O Hf Hf Hf Hf O O O O Hf O O O O O O O In O O In In O O In O O O O O In O O In O In In In O In In O O In", "tags": "000101011001010100111011011100010111100000010000100101010111101011000101121212111112222212121112122222221121222112121211212212111121221211222111111111111111111111111111111111", "positions_angstrom": [[7.743, 0.365, 5.435], [9.655, 6.299, 8.054], [7.18, 1.645, 6.311], [8.933, 6.101, 10.983], [1.966, 5.513, 5.638], [2.434, 3.252, 9.556], [10.245, 7.582, 7.269], [2.086, 9.41, 10.134], [3.351, 8.694, 10.892], [6.762, 8.245, 5.241], [7.498, 1.3, 7.889], [8.052, 1.644, 14.689], [8.402, 5.485, 7.404], [9.1, 5.063, 15.732], [0.429, 5.288, 7.976], [10.385, 8.606, 11.852], [3.124, 0.401, 6.662], [3.268, 7.054, 7.4], [6.317, 8.096, 13.278], [2.759, 4.981, 12.679], [9.958, 4.847, 11.014], [9.973, 4.476, 5.684], [8.035, 2.308, 13.227], [5.113, 7.35, 12.277], [5.882, 6.712, 7.228], [9.845, 3.775, 16.519], [7.33, 10.153, 9.968], [7.63, 1.226, 12.08], [1.796, 0.036, 7.532], [5.55, 1.588, 6.111], [4.544, 6.226, 7.986], [9.73, 8.517, 15.547], [3.195, 3.532, 8.078], [9.153, 6.744, 9.498], [1.522, 1.896, 9.834], [0.989, 8.863, 12.995], [2.301, 0.256, 16.793], [1.057, 1.199, 8.426], [6.973, 10.341, 8.438], [4.412, 6.795, 5.102], [4.245, 4.676, 7.604], [9.366, 8.758, 5.25], [4.045, 2.17, 8.187], [2.856, 6.163, 11.504], [7.913, 9.271, 5.83], [8.308, 4.665, 6.006], [7.144, 5.593, 5.203], [2.264, 9.379, 8.577], [2.124, 0.502, 10.64], [2.872, 6.86, 5.822], [5.365, 10.351, 8.079], [4.607, 6.628, 9.596], [7.734, 9.245, 7.479], [0.741, 8.624, 10.46], [6.051, 6.814, 5.617], [0.288, 2.354, 10.745], [7.751, 3.126, 5.98], [7.836, 10.242, 11.502], [3.745, 9.88, 19.42], [7.226, 6.844, 13.778], [7.427, 5.655, 11.234], [1.903, 3.441, 7.066], [4.152, 8.268, 17.014], [0.908, 4.65, 6.543], [1.504, 3.965, 12.392], [3.999, 7.18, 11.025], [0.64, 10.018, 6.561], [0.274, 8.526, 6.07], [4.538, 0.976, 7.229], [0.046, 3.584, 11.793], [1.712, 7.989, 5.432], [9.536, 7.246, 11.992], [8.621, 3.005, 17.297], [2.505, 5.568, 22.728], [10.388, 2.263, 20.415], [10.478, 2.073, 22.521], [9.388, 9.88, 11.697], [2.506, 9.069, 22.73], [7.434, 0.199, 19.096], [10.552, 5.73, 20.325], [6.248, 3.871, 16.417], [2.249, 3.823, 18.815], [6.014, 8.914, 14.672], [3.972, 9.068, 24.128], [6.636, 0.325, 23.026], [7.751, 2.076, 22.728], [5.223, 5.574, 22.544], [6.636, 7.323, 23.026], [4.075, 4.26, 19.629], [5.266, 0.322, 24.5], [1.56, 0.638, 14.269], [8.082, 3.825, 24.545], [10.504, 8.858, 20.407], [9.348, 4.066, 20.166], [6.379, 3.751, 20.899], [7.748, 9.074, 22.731], [1.326, 8.91, 18.822], [3.971, 2.067, 24.128], [9.228, 2.073, 24.109], [10.52, 7.323, 24.475], [8.08, 0.326, 24.544], [10.477, 5.572, 22.521], [3.97, 5.568, 24.126], [5.223, 9.073, 22.545], [1.228, 7.371, 20.981], [2.757, 7.378, 18.329], [2.823, 7.317, 24.544], [3.103, 1.922, 19.734], [2.824, 3.818, 24.544], [5.267, 7.319, 24.501], [1.392, 0.318, 23.009], [8.637, 1.538, 19.927], [6.951, 1.976, 16.347], [1.391, 3.818, 23.006], [3.236, 2.973, 14.584], [2.823, 0.318, 24.549], [1.871, 2.008, 15.685], [9.228, 5.572, 24.108], [2.113, 0.374, 18.889], [3.452, 5.747, 17.183], [10.522, 3.82, 24.477], [1.246, 3.849, 20.808], [10.519, 0.323, 24.476], [5.267, 3.822, 24.502], [6.46, 7.32, 20.928], [5.224, 2.075, 22.545], [6.188, 0.281, 20.796], [6.819, 5.576, 18.991], [5.32, 5.566, 20.379], [0.481, 4.492, 17.407], [2.506, 2.067, 22.73], [5.097, 8.923, 20.417], [1.391, 7.319, 23.006], [9.227, 9.072, 24.108], [7.856, 7.388, 19.224], [7.75, 5.573, 22.729], [7.493, 0.124, 17.037], [1.579, 7.533, 16.409], [8.081, 7.322, 24.543], [6.636, 3.824, 23.027], [10.476, 9.073, 22.521], [2.978, 2.924, 17.169], [4.106, 7.172, 19.871], [6.334, 1.968, 18.513], [4.474, 0.587, 12.439], [6.996, 9.121, 12.273], [6.701, 3.297, 13.283], [6.104, 5.256, 12.746], [5.178, 5.689, 14.817], [9.683, 6.602, 18.62], [4.997, 2.191, 20.332], [10.217, 6.654, 16.651], [2.505, 5.694, 14.079], [10.568, 2.728, 15.539], [7.051, 5.734, 15.818], [1.731, 5.804, 19.125], [7.696, 7.288, 16.999], [3.212, 8.941, 14.508], [4.239, 4.239, 12.436], [6.406, 8.902, 18.924], [3.475, 6.982, 15.351], [0.853, 2.079, 18.673], [9.405, 3.076, 12.839], [4.778, 2.292, 13.386], [8.917, 9.315, 19.228], [4.351, 9.984, 15.964], [4.214, 4.177, 16.067], [7.794, 8.998, 15.845], [0.882, 0.294, 20.726], [1.118, 9.256, 15.205], [7.652, 3.591, 19.14], [9.146, 7.265, 20.83], [5.241, 1.27, 15.504], [2.749, 10.185, 12.85]]}, "run_times": ["melt and quench of 2 cells with the learned potential PET-MAD, 64 runs (174 atoms): 3,226 to 5,689 s each on 4 vCPUs (AMD EPYC, Intel Xeon).", "r²SCAN relaxation, 127 runs (174 atoms): 132 to 1,174 s each on 16 vCPUs (AMD EPYC, Intel Xeon).", "HSE06 single point, 4 runs (174 atoms): 539 to 1,012 s each on 16 vCPUs (AMD EPYC, Intel Xeon)."]}